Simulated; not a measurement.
{"formula": "Ce2Pt4BeSi3", "space_group": "P-4m2", "property": "relaxed structure and formation energy", "method": {"name": "r²SCAN", "program": "dft", "known_error": "On alloys and other crystals with few anions or none in our tests, it missed measured formation enthalpies by 0.05 eV per atom and volumes by 1.5% on average. Its competing phases and elements may have used any of our builds. Put on one zero, their energies agreed within 0.13 meV per atom in nine of ten, but about one magnetic run in fifty ended in another state."}, "notes": ["A learned potential took the relaxation's first steps, and DFT finished it. No distortion of lower symmetry was looked for, except any that an order of spins or orbitals brings, so the crystal may be unstable against one.", "The values with spin–orbit coupling rest on a further run, with no atom moved and the spins started along c. All the others leave it out.", "The hull is built from a list of measured and predicted phases of these elements, in the same method. Most of those were relaxed by a learned potential and then loosely by DFT, which in a few left the potential's cell as it was.", "In our tests the cohesive energies of 22 transition metals missed by 0.4 eV per atom on average, and a compound carries its elements' errors in proportion.", "The states at the Fermi level are averaged over about 0.1 eV.", "A label such as Pt1 counts that element's sites, in the structure's order.", "The formation energy is relative to fcc Ce, fcc Pt, hcp Be and diamond Si.", "Our list of phases has no other structure of this formula, so none was compared.", "r²SCAN leaves the 4f electron of trivalent Ce at the Fermi level, which can make an insulator a metal. A partly filled 4f shell has several states in r²SCAN, and a calculation can end in one that is up to 0.1 eV per atom above the lowest.", "r²SCAN can give a metal moments that are too large, or that the real one lacks, and can choose the wrong order.", "The moment on Ce is the spin alone, without the orbital moment, which opposes the spin and is usually larger."], "structure": {"cell": {"a": 4.213, "c": 9.813}, "sites": [["Ce", "2g", 0, 0.5, 0.2597], ["Pt", "1a", 0, 0, 0], ["Pt", "1b", 0.5, 0.5, 0], ["Pt", "2g", 0, 0.5, 0.6215], ["Be", "1c", 0.5, 0.5, 0.5], ["Si", "1d", 0, 0, 0.5], ["Si", "2g", 0, 0.5, 0.8672]], "relaxed_in": "r²SCAN", "before_relaxation": {"source": "a calculated one from the Alexandria database", "space_group": "P-4m2", "cell": {"a": 4.184, "c": 9.905}, "sites": [["Ce", "2g", 0, 0.5, 0.2591], ["Pt", "1a", 0, 0, 0], ["Pt", "1b", 0.5, 0.5, 0], ["Pt", "2g", 0, 0.5, 0.6216], ["Be", "1c", 0.5, 0.5, 0.5], ["Si", "1d", 0, 0, 0.5], ["Si", "2g", 0, 0.5, 0.8644]]}}, "values": {"formation_energy_eV_per_atom": -1.112, "energy_above_hull_meV_per_atom": 4, "cohesive_energy_eV_per_atom": 5.96, "band_gap_eV": 0.0, "states_at_fermi_level_per_eV_per_atom": 0.73, "unenhanced_sommerfeld_coefficient_mJ_per_K2_per_mol_of_atoms": 1.71, "density_g_per_cm3": 11.0, "volume_Å3_per_atom": 17.41, "magnetic_order": "antiferromagnetic", "kind_of_order_is_decided_in_this_method": true, "net_moment_μB_per_formula_unit": 0.0, "formation_energy_with_spin_orbit_eV_per_atom": -1.103, "band_gap_with_spin_orbit_eV": 0.0, "states_at_fermi_level_with_spin_orbit_per_eV_per_atom": 0.74, "dimensions_of_bonding": 3, "is_polar": false, "nearest_neighbours_Å": {"Pt–Si": 2.41, "Pt–Be": 2.42, "Ce–Be": 3.16}, "neighbours": {"Ce": "2 Be at 3.16 Å, 6 Si (2 at 3.16 and 4 at 3.23 Å) and 8 Pt (4 at 3.20 and 4 at 3.31 Å) [1 more Si at 3.85 Å]", "Pt1 and Pt2": "4 Si at 2.48 Å, 4 Pt at 2.98 Å and 4 Ce at 3.31 Å", "Pt3": "3 Si (1 at 2.41 and 2 at 2.42 Å), 2 Be at 2.42 Å and 4 Ce at 3.20 Å", "Be": "4 Pt at 2.42 Å, 4 Si at 2.98 Å and 4 Ce at 3.16 Å", "Si1": "4 Pt at 2.42 Å, 4 Be at 2.98 Å and 4 Ce at 3.16 Å", "Si2": "5 Pt (1 at 2.41 and 4 at 2.48 Å) and 4 Ce at 3.23 Å [1 more Ce at 3.85 Å]"}, "shortest_distances_of_other_pairs_Å": {"Si–Si": 3.96}, "lowest_mixture_of_other_formulas": [{"formula": "CePt2Si2", "space_group": "P4/nmm", "share_of_atoms": 0.654, "formation_energy_eV_per_atom": -1.177, "structure_is_from": "the Materials Project"}, {"formula": "CePt3Be2", "space_group": "P6/mmm", "share_of_atoms": 0.185, "formation_energy_eV_per_atom": -1.004, "structure_is_by_analogy": true}, {"formula": "CePtSi", "space_group": "I4_1md", "share_of_atoms": 0.115, "formation_energy_eV_per_atom": -1.206, "structure_is_from": "the Materials Project"}, {"formula": "PtBe5", "space_group": "F-43m", "share_of_atoms": 0.046, "formation_energy_eV_per_atom": -0.484, "structure_is_from": "the Materials Project"}], "energy_above_that_mixture_meV_per_atom": 4}, "notes_on_the_results": {"notes": ["The relaxed crystal is itself among the listed phases, one from Alexandria."]}, "run_times": {"relaxation_and_ground_state": ["The learned potential PET-MAD, first guess at the structure, which DFT may not use (10 atoms): 14 s on 4 vCPUs (AMD EPYC).", "r²SCAN single point, 5 runs (10 atoms): from 25 s (256 k-points, light settings) to 2.0 min (486 k-points, spin-polarised) on 4 vCPUs (Intel Xeon), summing to 5.1 min.", "r²SCAN single point, 9 runs (spin-polarised): from 24 s (40 atoms, 64 k-points, light settings) to 1.9 min (20 atoms, 288 k-points) on 16 vCPUs, summing to 7.5 min.", "r²SCAN relaxation, 3 runs (spin-polarised): from 14 s (10 atoms, 256 k-points, 5 steps) to 96 s (20 atoms, 128 k-points, 4 steps) on 16 vCPUs, summing to 3.4 min.", "r²SCAN single point with band energies (20 atoms, 288 k-points, bands at 123 k-points, spin-polarised): 75 s on 16 vCPUs (AMD EPYC).", "r²SCAN single point with density of states (20 atoms, 75 k-points, 600-point k-mesh for the density of states, spin-polarised): 79 s on 16 vCPUs (Intel Xeon).", "r²SCAN+SOC single point with density of states (20 atoms, 75 k-points, 600-point k-mesh for the density of states): 3.1 min on 16 vCPUs (Intel Xeon).", "Together these used 4.8 vCPU-hours."]}}